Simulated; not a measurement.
{"formula": "Y3Zn9Al2", "space_group": "Immm", "property": "orbital make-up of the electronic states", "method": {"name": "r²SCAN, with Löwdin's projections of the states", "program": "our DFT code", "known_error": "In our tests on 61 crystals, our DFT code and VASP agreed within 0.05 eV on a centre and 1 point on a share nine times in ten, but another choice of orbitals often changes a share by 10 to 60% of itself, and typically moves a centre by 0.1 eV, or by 0.3 for an early metal's d and 0.7 for a metal's p."}, "notes": ["Our DFT code projects the states on free atoms' orbitals, made orthogonal by Löwdin's method, and our own script averages over energy, so counts and shares are approximate.", "A shell's centre is the mean energy of the middle 80% of its filled states, over all its element's atoms, and its marks are the means around their 10% and 90% points. Its count includes its share of the bonds, so a formally empty shell has one too.", "In our tests against measurement (in arXiv:1505.05245 and arXiv:2007.11150), r²SCAN put the d states of Zn and Cd 1.6 to 3.2 eV too high.", "Energies are from the Fermi level, and states are counted down to −17 eV. A shell may have gaps between its marks, so its centre is a mean and needn't be a level. Weight in a distant band can pull a mark far out, and the centre too.", "Densities of states are of both spins, and are converged to about 5%, except beside narrow peaks and in dips. Those at the Fermi level are averaged over about 0.1 eV, so beside a steep edge they take in its tail.", "The rest of the states lies in shells that aren't named, such as most elements' outer s, or in no orbital, as between the atoms. Most metals' empty p shells aren't projected on, so their neighbours' counts and shares take in part of that weight.", "The d shell of Y is wide enough to take in part of the neighbours' states, so its weight in the filled states and at the Fermi level can be too high."], "values": {"filled_shells": {"Y 4d": {"electrons_per_atom": 2.7, "centre_eV": -2.08, "lower_mark_eV": -6.3, "upper_mark_eV": -0.3}, "Zn 3d": {"electrons_per_atom": 9.9, "centre_eV": -7.49, "lower_mark_eV": -7.9, "upper_mark_eV": -7.0}, "Al 3p": {"electrons_per_atom": 3.2, "centre_eV": -3.09, "lower_mark_eV": -7.2, "upper_mark_eV": -0.7}}, "states_at_the_fermi_level_per_eV_per_atom": 0.38, "mean_states_per_eV_per_atom_in_ranges_from_the_fermi_level": {"−1.5 to 0 eV": 0.47, "−0.3 to 0 eV": 0.43, "0 to 0.3 eV": 0.38, "0 to 1.5 eV": 0.33}, "shares_at_the_fermi_level_percent": {"Y 4d": 52, "Al 3p": 14, "Zn 3d": 2, "the rest": 32}, "states_at_the_fermi_level_per_eV_per_atom_of_its_element": {"Y 4d": 0.92, "Zn 3d": 0.013, "Al 3p": 0.37}}, "structure": {"cell": {"a": 4.223, "b": 9.328, "c": 12.593}, "sites": [["Y", "2a", 0, 0, 0], ["Y", "4i", 0, 0, 0.2997], ["Zn", "2d", 0.5, 0, 0.5], ["Zn", "8l", 0, 0.2773, 0.1393], ["Zn", "8l", 0, 0.3651, 0.3384], ["Al", "4h", 0, 0.2003, 0.5]], "relaxed_in": "r²SCAN", "starting_structure": "a calculated one from the Alexandria database"}, "ground_state": {"method": "r²SCAN", "program": "our DFT code", "energy_above_hull_meV_per_atom": 8, "magnetic_order": "none"}, "notes_on_the_results": {"notes": ["Within 1.5 eV of the Fermi level the density of states, per eV and atom and averaged over about 0.1 eV, is highest (0.52) at −0.70 eV. Within 1.5 eV of the Fermi level it is lowest (0.28) at the upper end of that range."]}, "run_times": {"this_property": ["Our DFT code, r²SCAN single point with density of states (14 atoms, 9×9×9 k-mesh, 17×17×17 k-mesh for the density of states): 1.7 min on 16 vCPUs (AMD EPYC)."]}}